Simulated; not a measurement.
{"formula": "Rb3PuF6", "space_group": "C2", "property": "effective masses", "method": {"name": "r²SCAN without spin–orbit coupling or phonons, as the bare bands' conductivity masses, averaged over each edge's carriers at 300 K", "program": "The DFT code and BoltzTraP2 26.3.1"}, "notes": ["A carrier's mass is the harmonic mean over directions.", "The distance to the next band is the least at one k-point, among the states within 0.1 eV of the edge.", "A density-of-states mass is that of one band with both spins which would hold as many carriers.", "The moments are held in their order, which a real crystal may have lost at 300 K. Another order, even of nearly the same energy, can halve or double a heavy mass.", "Values are capped at 50 mₑ. A heavier mass is only rough, and the interpolation's noise can make it far too light.", "In reality an actinide's 5f bands are much changed by spin–orbit coupling and by correlation, which are left out, so the figures for any edge that is made of them are only a rough guide.", "Coordinates of k are in the reciprocal axes of the conventional cell.", "The remaining notes are on the crystal's structure and ground state.", "A partly filled 5f shell has several states in r²SCAN, and a calculation can end in one that is up to 0.1 eV per atom above the lowest, with another gap and another ranking of the magnetic orders.", "r²SCAN puts the filled 5f levels of plutonium too high and the empty ones too low, so the real gap may be much wider than r²SCAN's, as it was by 1.5 to 2 eV in our tests of three dioxides.", "With spin–orbit coupling a gap in r²SCAN is usually too narrow, so it needn't be nearer the real one than the gap without.", "r²SCAN can choose the wrong magnetic order, or give one to a crystal that really has none."], "caution": "Some of these results are doubtful; see the notes after them.", "values": {"electron_mass_mₑ": "over 50", "electron_masses_by_direction_mₑ": {"at 18° from a": "over 50", "along b": "over 50", "at 18° from the normal to the ab plane": "over 50"}, "electron_density_of_states_mass_mₑ": 24, "effective_density_of_conduction_states_at_300_K_per_cm3": 2.9e+21, "conduction_bottom_at": "zone-boundary point k = (0, 0, 0.5)", "distance_to_the_next_conduction_band_of_its_spin_eV": 0.03, "distance_to_the_conduction_bottom_of_the_other_spin_eV": 0.35, "hole_mass_mₑ": "over 50", "hole_masses_by_direction_mₑ": {"at 15° from the normal to the ab plane": "over 50", "along b": "over 50", "at 15° from a": "over 50"}, "hole_density_of_states_mass_mₑ": 28, "effective_density_of_valence_states_at_300_K_per_cm3": 3.7e+21, "valence_top_at": "zone-boundary point k = (1, 0, 0)", "distance_to_the_next_valence_band_of_its_spin_eV": 0.18, "distance_to_the_valence_top_of_the_other_spin_eV": "over 3"}, "structure": {"cell": {"a": 11.649, "b": 6.765, "c": 6.818, "beta": 125.29}, "sites": [["Rb", "2a", 0, 0, 0], ["Rb", "4c", 0.2491, 0.9786, 0.7276], ["Pu", "2b", 0, 0.5045, 0.5], ["F", "4c", 0.0718, 0.2631, 0.3617], ["F", "4c", 0.0749, 0.7199, 0.3395], ["F", "4c", 0.2205, 0.5729, 0.8453]], "relaxed_in": "r²SCAN", "starting_structure": "a calculated one from the Alexandria database"}, "ground_state": {"method": "r²SCAN", "program": "dft", "energy_above_hull_meV_per_atom": 36, "magnetic_order": "ferromagnetic", "kind_of_order_is_decided_in_this_method": false}, "notes_on_the_results": {"notes": ["Electrons, whose edge lies at the zone-boundary point k = (0, 0, 0.5): 230 mₑ at 18° from a, 310 along b and 600 at 18° from the normal to the ab plane, with a harmonic mean of 320. Their density-of-states mass, that of one band with both spins which would hold as many carriers as all their valleys do, is 24.0 mₑ. At the edge's own wavevector, the next band of its spin lies 0.09 eV higher. Among the states within 0.1 eV of the edge, that vertical distance falls to about 0.03 eV. The other spin's edge lies about 0.35 eV higher.", "The valence band comes within 0.02 eV of its top at the zone-boundary point k = (0, 0, 0.5) too.", "Holes, whose edge lies at the zone-boundary point k = (1, 0, 0): 870 mₑ at 15° from the normal to the ab plane, 2600 along b and 6500 at 15° from a, with a harmonic mean of 1800. Their band comes within 0.02 eV of that edge at the zone-boundary point k = (0, 0, 0.5), where the gap counts as direct. Their density-of-states mass, that of one band with both spins which would hold as many carriers as all their valleys do, is 27.9 mₑ. At the edge's own wavevector, the next band of its spin lies 0.19 eV lower. Among the states within 0.1 eV of the edge, that vertical distance falls to about 0.18 eV. The other spin's edge lies about 5.01 eV lower.", "HSE06 puts the conduction bottom at Γ, so the electrons' masses may differ from these.", "HSE06 puts the valence top at zone-boundary point k = (0, 0, 0.5), so the holes' masses may differ from these.", "The gap of these bands, 1.32 eV, is well under HSE06's, 3.36, so their edges may be other states than the real ones, or have other shapes.", "The remaining notes are on the crystal's structure and ground state.", "Another structure of this formula, one from Alexandria in space group P2_1/c, lies 6 meV per atom below the crystal.", "The ground state's moments on plutonium are the spins alone, without the orbital moments that spin–orbit coupling brings. The real moments on plutonium, and their order, may be quite different, or they may vanish.", "The magnetic order is undecided, since the lowest states are too close to rank with confidence."], "on_the_method": {"known_error": "We have no test on magnets or on bands as narrow as its electrons' and holes', whose masses depend strongly on the functional, and whose real carriers often hop as small polarons."}}, "run_times": {"this_property": ["r²SCAN single point with band energies, 5 runs (10 atoms, 192 k-points, spin-polarised): from 56 s (bands at 1 k-point) to 2.2 min (bands at 320 k-points) on 16 vCPUs (Intel Xeon), summing to 7.7 min.", "BoltzTraP2, band interpolation and Boltzmann transport (10 atoms, 7 bands, 110 irreducible k-points): 5 s on 4 vCPUs (Intel Xeon).", "Together these used 2.1 vCPU-hours."]}}